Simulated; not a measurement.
{"formula": "Zr4SbAsP2", "space_group": "P-6m2", "property": "optical response and colour of a metal", "method": {"name": "r²SCAN", "program": "dft", "known_error": "In our tests on 21 metals, its reflectance near 633 nm missed the measured one by 4 percentage points in the median, but by 19 to 28 in copper, TiN and AuAl₂, and in an earlier test by 38 in VN."}, "notes": ["The spectrum is that of independent particles, without local fields or spin–orbit coupling. The free electrons' damping isn't calculated, but taken as 0.1 eV. The transitions between bands are smeared by 0.1 eV, and their lifetimes, which would smooth peaks and dips, are left out.", "A reflectance is a flat surface's at normal incidence, and the colour is that of its mirror reflection in daylight. They and ε are means over polarisations. The film is free-standing and has that mean ε, and the sunlight is AM1.5G. The sphere is far smaller than the wavelength, and a value for a range is a mean over photon energy.", "The lowest plasmon is taken as the first energy at which ε₁ rises through zero with an ε₂ under 2, or under 5 if that zero is sharp. The strongest peak of energy loss can lie far higher. Over 8 eV ε₁ often grazes zero, so the plasmon can be many eV wide, and another zero could have counted. Its energy hasn't been tested against measurement."], "values": {"unscreened_plasma_energy_of_free_electrons_eV": 2.54, "least_unscreened_plasma_energy_over_polarisations_eV": 1.85, "polarisation_of_plasmon_and_onset": "across c", "lowest_plasmon_eV": 18.26, "interband_onset_eV": null, "reflectance_percent": {"450 nm": 46, "550 nm": 48, "633 nm": 48, "650 nm": 48}, "permittivity_at_633_nm": {"ε1": 3.6, "ε2": 18}, "interband_ε2": {"0.5 eV": 56, "0.75 eV": 42, "1 eV": 34, "1.25 eV": 29, "1.5 eV": 22, "2 eV": 18, "3 eV": 13, "5 eV": 9.1}, "colour_CIELAB": {"L*": 74, "a*": -1, "b*": 2, "C*": 2}, "sunlight_absorbed_by_an_opaque_piece_percent": 47, "daylight_through_a_10_nm_film_percent": 26, "width_of_hyperbolic_range_eV": 0.0, "absorption_of_a_small_sphere_in_water_um2_per_um3": {"400 to 700 nm": 14, "700 to 1350 nm": 5.7}, "mean_interband_ε2_from_800_to_2500_nm": 35}, "structure": {"cell": {"a": 3.795, "c": 13.062}, "sites": [["Zr", "2g", 0, 0, 0.3661], ["Zr", "2h", "1/3", "2/3", 0.1517], ["Sb", "1a", 0, 0, 0], ["As", "1d", "1/3", "2/3", 0.5], ["P", "2i", "2/3", "1/3", 0.258]], "relaxed_in": "r²SCAN", "starting_structure": "a calculated one from the Open Quantum Materials Database"}, "ground_state": {"method": "r²SCAN", "program": "dft", "energy_above_hull_meV_per_atom": 3, "magnetic_order": "none"}, "notes_on_the_results": {"notes": ["The free electrons' plasma energy is 2.54 eV (2.8 across c and 1.9 along c). The plasmon is given for light polarised across c, where the crystal conducts best. That polarisation's ε₁ first rises through zero at 0.84 eV, but with an ε₂ of 39 that is too damped to count as a plasmon. The lowest zero that is sharp, or has little loss, is the plasmon at 18.26 eV.", "For light polarised across c, the ε₂ of the transitions between bands is already over 1 at 0.3 eV, the lowest energy that is looked at, so no onset is given. A clear window, in which it stays under 1 just above the plasmon, is looked for only where the plasmon lies under 5 eV.", "At 633 nm, by axis, ε is 3.7 + 14i across c and 3.6 + 26i along c. Depending on the polarisation, it reflects 43% across c and 56% along c, a contrast of 12 points by the unrounded values.", "The absorption of a small sphere of it in water has no strong, clear peak between 0.5 and 5 eV, but rises to 51 μm² per μm³ by 5 eV. The sphere's plasmon needs ε₁ near −3.5 and a small ε₂.", "From 3.71 eV to 5.06 eV, ε₁ is negative for one polarisation and positive for another, and that is the widest of several such stretches. But to count as hyperbolic it has to be larger in size than ε₂ in both, and no such range is 0.05 eV wide. Within that stretch it comes nearest at 4.49 eV, where ε is −1.1 + 9.4i across c and 1.1 + 9.3i along c."]}, "run_times": {"this_property": ["r²SCAN single point with independent-particle optics (8 atoms, 576 k-points, 113 bands, k·p interpolation between the k-points): 83 s on 4 vCPUs (AMD EPYC)."]}}